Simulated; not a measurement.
{"formula": "Nb2GaC", "space_group": "P6_3/mmc", "property": "vacancy", "of": {"defect": "Nb vacancy", "charge": 0}, "method": {"name": "r²SCAN supercell, relaxed in a fixed cell", "program": "dft", "known_error": "In 25 pure metals the vacancy's energy was 0.3 eV from the measured one on average and up to 1.1 eV off; no alloy or metallic compound was checked, and of magnetic compounds only two oxides, whose O vacancies were 0.3 and 0.9 eV too high."}, "notes": ["It is in a supercell of 72 atoms that repeats every 9.4 Å.", "In the compound the chemical potential of Nb is at most its element's, and wherever it is lower, the vacancy costs less by as much."], "structure": {"cell": {"a": 3.139, "c": 13.551}, "sites": [["Nb", "4f", "1/3", "2/3", 0.59], ["Ga", "2c", "1/3", "2/3", 0.25], ["C", "2a", 0, 0, 0]], "relaxed_in": "r²SCAN", "starting_structure": "a calculated one from the Materials Project"}, "values": {"formation_energy_with_its_atom_put_in_its_element_eV": 3.42, "the_same_with_no_atom_moved_eV": 3.83, "element_as": "bcc Nb (space group Im-3m)", "change_of_net_moment_muB": 0.0}, "ground_state": {"method": "r²SCAN", "program": "dft", "energy_above_hull_meV_per_atom": 0, "magnetic_order": "none"}, "notes_on_the_results": {"notes": ["Relaxing moves the nearest atoms: 3 C by 0.01 Å outwards on average.", "A learned potential (PET-OMat) gave DFT its first guess, and found no other low minimum by pushing the atoms around this vacancy."]}, "run_times": {"this_property": ["The learned potential PET-OMat, relaxations of a supercell with a vacancy (71 atoms, 1 defect position): 25 s on 16 vCPUs (Intel Xeon).", "r²SCAN relaxation in a fixed cell, 2 runs (18 k-points): 3.2 min (71 atoms, 5 steps) and 5.1 min (72 atoms, 4 steps) on 16 vCPUs.", "r²SCAN single point, 4 runs (71 atoms): from 29 s (18 k-points) to 8.7 min (180 k-points) on 16 vCPUs, summing to 15 min.", "r²SCAN single point, 2 runs (8 atoms): 10 s (162 k-points) and 32 s (1,620 k-points) on 4 vCPUs (Intel Xeon).", "Together these used 6.5 vCPU-hours.", "Its runs, timed or not, include those on the perfect crystal, but not any shared ones behind its element's energy."]}}